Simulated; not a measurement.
{"fragment": "RhCl(CO)2", "formula": "RhC2O2Cl", "covered_by": "NH*, 8 in the cell, or 7.5 a nm²", "face": "Rh(211)", "about": "Part of a network of reactions for the thermal atomic layer deposition of Rh on itself. The slab was cut from the crystal at rev-vdW-DF2's lattice (a = 3.811 Å), and is 8.4 Å thick, with its lowest 50% of atoms held. It has (111) terraces three atoms wide, between (100) steps. In rev-vdW-DF2's tests of this slab with Cl, CO and an adatom, a finer k-mesh than the energies' moved an energy of adsorption by up to 0.02 eV (1.3%), a wider cell (where the site was the same) by 0.006 eV (0.4%), and more held layers by 0.03 eV (1.7%), where the percentages are of those energies' mean size. The clean slab has no moment in rev-vdW-DF2, but r²SCAN+rVV10 has a magnetic state that is 2 meV an atom lower, which isn't used.", "method": "Plane-wave PAW DFT in our DFT code. rev-vdW-DF2 made the structures and vibrations, from starts that learned potentials proposed, and r²SCAN+rVV10, optB88-vdW and RPBE are single points on those structures. optB88-vdW is close kin to rev-vdW-DF2, so their agreement shows little. RPBE has no dispersion, so it binds large fragments too weakly, to the slab and to each other. A star marks what is adsorbed. Energies are electronic, with no zero-point energy unless they say so. PET-MAD ran with D3 dispersion. The slab is Rh72, with its lowest 36 atoms held, in a cell of 1.07 nm² by 25 Å, with a dipole correction. Its k-mesh is 2×2 shifted for structures and 3×3 for energies, which are extrapolated from a Gaussian smearing of 0.2 eV. Each energy had a search for lower electronic states. rev-vdW-DF2's also tested for a magnet, and the other methods have spin only where it found one. In a bond or a structure the slab's atoms are marked (s) and the layer's (l), and z is from the slab's highest atom under the layer alone. Atoms count as bonded within 1.22 times the sum of their covalent radii plus 0.1 Å, and hollows of different stacking aren't told apart. Wavenumbers are with the slab held still, so by the reduced mass the stretch of a bond to one of its atoms is too low, by up to about half where that atom is much the lighter. The layer is held still too, so the stretch of a heavy atom's bond to one of its light atoms can be several times too low. The layer's copies are spectators, and whatever the equation names is added to them. Every structure has that same count, which stay whole on the slab but are arranged anew, and its energy is taken against the layer alone, as its own search arranged it, which needn't be the lowest way. What is added can squeeze the spectators into the rest of a small cell, which can cost more than on a wide face at this coverage. Only a metal atom that is added, bare or in a complex, may bond to spectators, and not if one of its ligands is their like. Any other bond to one counts as another species, and so as another step. Whether such a layer would form, or last at a process's temperature, isn't tested here.", "the_layer_alone_in_rev-vdW-DF2": {"copies_by_their_bonds": {"N to 3 Rh": 4, "N to 4 Rh": 4}}, "known_errors": ["Against 9 binding energies of H, O and small molecules on Ru, Rh and Ir, derived from measurements, the mean absolute error was 0.33 eV (29% of the mean size) in rev-vdW-DF2, 0.49 (43%) in r²SCAN+rVV10, 0.33 (29%) in optB88-vdW and 0.29 (25%) in RPBE. In rev-vdW-DF2, all of them were too strong. RPBE's error is mostly that of NH₃ and two alkanes, which it binds too weakly or not at all. In rev-vdW-DF2, 7 differences between them of over 0.2 eV (0.61 on average) were 25% off, and 100% had the right sign. So rev-vdW-DF2 missed our pass mark (0.2 eV and 25%, with differences under 50% off and 85% right in sign). Trends between faces are barely tested. No measured case had a halogen, a precursor or a large ligand, or was on Mo or a compound.", "In all 26 whole reactions that were checked against tabulated enthalpies (of metal halides, carbonyls and RuO₄), all four methods put the way from the gaseous precursor to the film too far uphill, by a mean 1.6 to 1.9 eV a molecule (47% to 57% of the mean size). Their spread doesn't show this error, and how it's shared among the steps is unknown.", "That check is of clean faces. Among spectators only two values were checked, water's binding among O on Ru and CO's barrier to burning among O on Rh (with 0.44 of a layer, against the measured 0.5), and the mean absolute error was 0.18 eV (20% of the mean size) in rev-vdW-DF2, 0.33 (37%) in r²SCAN+rVV10, 0.18 (21%) in optB88-vdW and 0.27 (30%) in RPBE. These are too few for a pass.", "A lower arrangement may exist. A fragment that is no step's reactant has seldom had such a start.", "Of 161 random states and tops on covered faces, a search twice as long from another seed found one lower by over 0.1 eV for 29 (18%), by 1.12 eV at most, and only a higher one for 25. It found one for 1 of the 2 that had none.", "In 14 random cases with no spin in the narrower cells, VASP's r²SCAN+rVV10 gave the saddles' heights over their two ends within 0.008 eV of this program's on average (1.0% of their mean size), and 0.04 eV at worst."], "search": "The learned potential PET-MAD relaxed 56 starts, and then 32 changes to the lowest. The starts brought the free molecule down onto the layer or into a hole in it, or took its poses from the clean face, so a lower form may lie behind a barrier. Some were set aside, as two spectators came within bonding distance (8 starts); it broke up (2 starts). Another learned potential relaxed the lowest again. DFT relaxed 5 of the proposed structures.", "reaction": "RhCl(CO)2(g) → RhCl(CO)2*", "its_energy_eV": {"covered": {"rev-vdW-DF2": -3.11, "r²SCAN+rVV10": -3.62, "optB88-vdW": -3.1, "RPBE": -1.37, "range": "2.25 eV, 80% of their mean size (0.52 eV without RPBE)", "signs": "agree"}, "clean": {"rev-vdW-DF2": -4.38, "r²SCAN+rVV10": -4.92, "optB88-vdW": -4.29, "RPBE": -2.63}}, "rise_from_the_clean_face_eV": {"rev-vdW-DF2": 1.28, "r²SCAN+rVV10": 1.31, "optB88-vdW": 1.18, "RPBE": 1.27, "range": "0.13 eV, 10% of their mean size (0.13 eV without RPBE)", "signs": "agree"}, "entrance": "PET-MAD pressed the molecule through the layer onto the slab and lifted it off in several ways, and DFT relaxed only the highest point of the lowest one or two, with the height of its centre held and springs that keep its bonds from stretching far, which can raise it. A point whose layer then moved by over 0.8 Å is passed over, so the easiest way in may be lower. It lay 4.0 Å from the slab, and at -0.65 eV against the free molecule in rev-vdW-DF2. So no clear barrier over the gas was seen, but the potential may hide one further in.", "in_rev-vdW-DF2": {"bonded": "Rh to 5 Rh; C to 1 Rh (×2); Cl to 1 Rh", "bonded_on_the_clean_face": "Rh to 5 Rh; C to 1 Rh (×2); Cl to 3 Rh", "bonds_to_the_slab_Å": {"Rh1–Rh(s)": [2.61, 2.67, 2.68, 2.72, 2.74], "C2–Rh(s)": [2.04], "C4–Rh(s)": [2.09], "Cl6–Rh(s)": [2.45]}, "own_bonds_Å": {"Rh1–C2": 1.94, "C2–O3": 1.19, "Rh1–C4": 1.92, "C4–O5": 1.19, "Rh1–Cl6": 2.52}, "bader_charge_e": -0.76, "bader_charges_e": {"Rh1": 0.32, "C2": 0.82, "O3": -1.12, "C4": 0.82, "O5": -1.12, "Cl6": -0.48}, "work_function_eV": {"the_layer_alone": 3.67, "with_it": 4.6}, "wavenumbers_cm-1": "75 75 85 103 119 135 172 213 222 226 347 356 408 452 500 533 1743 1777", "to_the_nearest_spectators_Å": ["O5–H(l) 2.12", "O3–H(l) 2.36", "Cl6–H(l) 2.41"], "structure_Å": "Rh1 0.00 0.00 0.70; C2 0.90 -1.55 1.44; O3 1.74 -1.83 2.24; C4 1.28 1.28 1.33; O5 1.70 1.71 2.35; Cl6 -2.12 0.35 2.01; Rh(s) -0.92 0.72 -1.70; Rh(s) 1.14 -0.96 -1.59; Rh(s) 1.54 1.55 -0.73; Rh(s) -0.17 -2.64 0.09; Rh(s) -2.40 -0.89 -0.09; H(l) 3.02 3.35 2.14; H(l) 3.72 -2.19 1.02; H(l) -2.39 2.52 0.98"}, "doubts": ["Some of these results are doubtful; see the notes after them."], "notes_on_the_results": {"doubts": ["In rev-vdW-DF2 1 of 5 starts of RhCl(CO)2* didn't stay as they were. The lowest of those became Rh(CO)2* + Cl*, 0.14 eV above the given state, which may be short-lived.", "In rev-vdW-DF2 2 of 5 starts of RhCl(CO)2* on the clean face didn't stay as they were. The lowest of those became Rh(CO)2* + Cl*, 0.30 eV below the given state, which may be short-lived.", "On PET-MAD 28 of 112 starts of RhCl(CO)2* on the clean face broke up, so it may split as it lands. Its state is only the lowest that stayed whole."]}, "run_times": ["a search for a fragment's layers with the learned potential PET-MAD (120 atoms): 2,578 s on 16 vCPUs (AMD EPYC).", "anneals by molecular dynamics, and relaxations with a learned potential, and not DFT (88 atoms): 106 s on one shared H100.", "relaxations with a learned potential, and not DFT, 2 runs (88 to 94 atoms): 1 s each on one shared H100.", "rev-vdW-DF2 relaxation of a slab in our DFT code, 10 runs (88 to 94 atoms): 80 to 629 s each on 16 vCPUs (AMD EPYC, Intel Xeon).", "rev-vdW-DF2 single point on a slab in our DFT code, with a search for lower electronic states, 8 runs (88 to 94 atoms): 30 to 1,775 s each on 16 vCPUs (AMD EPYC, Intel Xeon).", "a search for a fragment's poses with the learned potential PET-MAD (78 atoms): 1,270 s on 16 vCPUs (AMD EPYC).", "a search for a fragment's poses among spectators with the learned potential PET-MAD (94 atoms): 660 s on 16 vCPUs (Intel Xeon).", "r²SCAN+rVV10 single point on a slab in our DFT code, with a search for lower electronic states, 4 runs (88 to 94 atoms): 295 to 490 s each on 16 vCPUs (AMD EPYC, Intel Xeon).", "optB88-vdW single point on a slab in our DFT code, with a search for lower electronic states, 4 runs (88 to 94 atoms): 51 to 406 s each on 16 vCPUs (AMD EPYC).", "RPBE single point on a slab in our DFT code, with a search for lower electronic states, 4 runs (88 to 94 atoms): 37 to 369 s each on 16 vCPUs (AMD EPYC, Intel Xeon).", "rev-vdW-DF2 force constants of an adsorbate by finite differences in our DFT code (94 atoms): 2,032 s on 16 vCPUs (Intel Xeon).", "rev-vdW-DF2 relaxation with a molecule's height held in our DFT code, with the learned potential PET-MAD choosing the steps, 2 runs (94 atoms): 742 to 750 s each on 16 vCPUs (Intel Xeon)."]}